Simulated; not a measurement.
{"formula": "CaPt2Ga2", "space_group": "P4/nmm", "property": "electric field gradients and quadrupole couplings", "method": {"name": "r²SCAN", "program": "dft", "known_error": "These runs use's own PAW data, which differ from the ground state's."}, "notes": ["The gradients are for atoms at rest. Vzz is the tensor's principal value of largest size. A coupling is the size of eQVzz/h, for the isotope's tabulated quadrupole moment Q (Stone, IAEA, INDC(NDS)-0833, 2021). A site's number counts its element's sites in the structure's order.", "Spin–orbit coupling is left out, which can move the gradients at and beside Pt. In our tests it moved some heavy elements' by next to nothing, and Bi's in Bi₂Se₃ by over half."], "caution": "Some of these results are doubtful; see the notes after them.", "values": {"sites": {"Ca": {"Vzz_1e21_V_per_m2": 1.41, "asymmetry": 0.0, "isotope": "43Ca", "quadrupole_coupling_size_MHz": 1.39, "highest_NQR_line_MHz": 0.298}, "Pt1": {"Vzz_1e21_V_per_m2": 9.9, "asymmetry": 0.0, "Vzz_axis": "along c"}, "Pt2": {"Vzz_1e21_V_per_m2": -13.1, "asymmetry": 0.0, "Vzz_axis": "along c (towards a neighbouring Ga)"}, "Ga1": {"Vzz_1e21_V_per_m2": -3.41, "asymmetry": 0.0, "isotope": "69Ga", "quadrupole_coupling_size_MHz": 14.1, "highest_NQR_line_MHz": 7.06}, "Ga2": {"Vzz_1e21_V_per_m2": -6.06, "asymmetry": 0.0, "isotope": "69Ga", "quadrupole_coupling_size_MHz": 25.0, "highest_NQR_line_MHz": 12.5}}}, "structure": {"origin_choice": 2, "cell": {"a": 4.143, "c": 10.811}, "sites": [["Ca", "2c", 0.25, 0.25, 0.2498], ["Pt", "2a", 0.75, 0.25, 0], ["Pt", "2c", 0.25, 0.25, 0.6364], ["Ga", "2b", 0.75, 0.25, 0.5], ["Ga", "2c", 0.25, 0.25, 0.8665]], "relaxed_in": "r²SCAN", "starting_structure": "a calculated one from the Open Quantum Materials Database"}, "ground_state": {"method": "r²SCAN", "program": "dft", "energy_above_hull_meV_per_atom": 0, "magnetic_order": "none"}, "notes_on_the_results": {"notes": ["By Löwdin's projections in the DFT code, Pt1's d orbitals hold 9.00 electrons, and dxy + dx²−y² − (dxz + dyz)/2 − dz² is −0.09, with z along the axis of Vzz; Pt2's d orbitals hold 9.05 electrons, and dxy + dx²−y² − (dxz + dyz)/2 − dz² is +0.05, with z along the axis of Vzz. These counts move charge from anions to cations, so they compare only between sites with like neighbours, and to about 0.03 electron. A positive imbalance makes Vzz more positive, but uneven p orbitals, which aren't counted, often outweigh it.", "The gradient at Pt1 and Pt2 is what is left of large parts that cancel.", "At Ca, Ga1 and Ga2, a coarser mesh of k-points may change the gradient by up to a quarter, or by 0.04 × 10²¹ V/m² where it is small.", "We haven't compared a gradient at Pt1 and Pt2 with measurement, so the known error doesn't cover it."]}, "run_times": {"this_property": ["r²SCAN single point with electric field gradients (10 atoms, 2,250 k-points): 90 s on 4 vCPUs (Intel Xeon).", "r²SCAN single point with electric field gradients on a coarser k-mesh as a check (10 atoms, 968 k-points): 45 s on 4 vCPUs (Intel Xeon).", "r²SCAN single point (10 atoms, 486 k-points): 31 s on 4 vCPUs (AMD EPYC).", "Together these used 11 vCPU-minutes."]}}